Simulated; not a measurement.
{"formula": "Li2PbMgCl6", "space_group": "R3", "property": "refractive index and optical absorption", "method": {"name": "r²SCAN with spin–orbit coupling, by independent particles, with the shift that would give HSE06's gap without the coupling, and without excitons, local fields or phonons", "program": "dft", "known_error": "In our tests it missed 15 measured gaps of compounds of Tl, Pb or Bi by 0.4 eV on average, mostly too low, and eight refractive indices were 4% too high."}, "notes": ["Each transition is smeared by 0.1 eV, which limits how well an onset is placed.", "In our tests on five halides of Tl or Pb, HSE06's gap with the coupling was 0.4 to 1.0 eV narrower than the measured one.", "The remaining notes are on the crystal's structure and ground state.", "Without spin–orbit coupling, the gap in r²SCAN of a halide of Tl or Pb is typically about 10% too narrow.", "With spin–orbit coupling a gap in r²SCAN is usually too narrow, so it needn't be nearer the real one than the gap without."], "structure": {"cell": {"a": 6.596, "c": 18.083}, "sites": [["Li", "3a", 0, 0, 0], ["Li", "3a", 0, 0, 0.4904], ["Pb", "3a", 0, 0, 0.1999], ["Mg", "3a", 0, 0, 0.6893], ["Cl", "9b", 0.0002, 0.3353, 0.4245], ["Cl", "9b", 0.0174, 0.6186, 0.2661]], "relaxed_in": "r²SCAN", "starting_structure": "a calculated one from the Alexandria database"}, "values": {"refractive_index_at_long_wavelengths": 1.86, "electronic_permittivity": 3.47, "refractive_index_at_589_nm": 1.91, "refractive_index_at_589_nm_by_polarisation": {"across c": 1.92, "along c": 1.9}, "birefringence_at_long_wavelengths": 0.021, "birefringence_at_589_nm": 0.023, "abbe_number": 24, "onset_of_direct_absorption_at_1_per_μm_eV": 4.5, "onset_above_band_gap_eV": 0.0, "onset_of_direct_absorption_at_10_per_μm_eV": 4.5, "direct_absorption_at_589_nm_per_μm": 0, "efficiency_of_an_ideal_solar_cell_0.5_μm_thick_by_direct_absorption_percent": 0.0}, "ground_state": {"method": "r²SCAN", "program": "dft", "energy_above_hull_meV_per_atom": 42, "magnetic_order": "none"}, "notes_on_the_results": {"notes": ["Every transition is moved up by 0.56 eV, which without the coupling would make the least direct gap 5.20 eV, as in HSE06. The coupling narrows r²SCAN's least direct gap by 0.70 eV, to 3.94 eV, which the shift makes 4.50 eV. The band gap is taken as 4.50 eV too, since the change in r²SCAN's would leave the one in HSE06 at 4.50 eV, above that direct gap.", "All polarisations reach 1 per μm together, at 4.50 eV.", "Up to 11 eV, the mean ε₂, smoothed by 0.1 eV, has peaks of 3.5 at 4.7 eV, 3.8 at 6.2 eV and 3.7 at 7.3 eV.", "Without the coupling, by the same functional and shift, absorption would reach 1 per μm at 5.20 eV, which is 0.04 eV above its band gap of 5.16 eV; the spread between polarisations would be 0.19 eV; the index at 589 nm would be 1.88; the Abbe number would be 29.3; a film's efficiency would be 0.0%."]}, "run_times": {"this_property": ["r²SCAN single point, 2 runs (10 atoms): 8 s (50 k-points) and 18 s (200 k-points) on 4 vCPUs (Intel Xeon).", "HSE06 single point with band energies (10 atoms, 25 k-points, bands at 4 k-points): 14 s on 16 vCPUs (Intel Xeon).", "r²SCAN+SOC single point with band energies (10 atoms, 50 k-points, with a search for the band edges over many further k-points): 18 s on 16 vCPUs (Intel Xeon).", "r²SCAN+SOC single point with independent-particle optics (10 atoms, 100 k-points, 2,700-point k-mesh for the optics, 158 bands): 4.2 min on 16 vCPUs (Intel Xeon).", "r²SCAN single point with independent-particle optics (10 atoms, 100 k-points, 2,700-point k-mesh for the optics, 79 bands): 69 s on 16 vCPUs (Intel Xeon).", "r²SCAN single point with independent-particle optics (10 atoms, 98 k-points, 79 bands, k·p interpolation between the k-points): 72 s on 4 vCPUs (Intel Xeon).", "Together these used 1.7 vCPU-hours."]}}